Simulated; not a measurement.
{"formula": "Sr5ZnGa2", "space_group": "I4/mcm", "property": "Bader charges", "method": {"name": "r²SCAN, with Bader's analysis of the density", "program": "our DFT code", "known_error": "In our tests on over 100 crystals, our DFT code's and VASP's mean charges of an element differed by 0.01 e in the median, and by about 0.3 e at most, in perchlorates, where our DFT code's match a calculation with all the electrons."}, "notes": ["A Bader charge is not an oxidation state: in a salt it's usually smaller, and in an alloy it also counts how the atoms share the space.", "Our own script averages the atoms' charges, and gives any maximum of the density on a bond between two like atoms of a non-metal or metalloid to those atoms.", "The remaining notes are on the crystal's structure and ground state.", "r²SCAN can give a metal moments that are too large, or that the real one lacks, and can choose the wrong order."], "caution": "Some of these results are doubtful; see the notes after them.", "structure": {"cell": {"a": 8.345, "c": 16.468}, "sites": [["Sr", "4c", 0, 0, 0], ["Sr", "16l", 0.1763, 0.6763, 0.1432], ["Zn", "4a", 0, 0, 0.25], ["Ga", "8h", 0.3952, 0.8952, 0]], "relaxed_in": "r²SCAN", "starting_structure": "a calculated one from the Alexandria database"}, "values": {"mean_charges_e": null}, "ground_state": {"method": "r²SCAN", "program": "our DFT code", "energy_above_hull_meV_per_atom": 17, "magnetic_order": "ferromagnetic"}, "notes_on_the_results": {"notes": ["A run for this analysis departs from the ground state's: a moment differs by 0.44 μB. So one of the two isn't converged, or they are in different states. For that reason its figures, which follow, don't count as the crystal's values.", "Bader charges, in e, as each element's mean: Sr +1.15, Zn −2.31 and Ga −1.73.", "The atoms' regions have mean volumes, in Å³, of: Sr 26.7, Zn 64.5 and Ga 44.3."]}, "run_times": {"this_property": ["Our DFT code, r²SCAN single point with Bader charges, 2 runs (16 atoms, 147 k-points, spin-polarised): 57 s to 2.0 min each on 16 vCPUs (AMD EPYC)."]}}